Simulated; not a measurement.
{"formula": "KTlS", "space_group": "P2_1/m", "property": "band gap", "method": {"name": "HSE06, without phonons or spin–orbit coupling, but for the values that name the coupling", "program": "dft", "known_error": "In our tests on 150 semiconductors to which it gave 1 to 4 eV, HSE06 missed the measured gap by 0.3 eV on average, and was up to about 1 eV too narrow in ionic ones."}, "notes": ["HSE06's band edges were sought on its k-mesh, at points where the ground state's bands lie at or near their edges, and where its own levels pointed to a narrower gap. So a place that symmetry doesn't fix is usually taken from those bands, and is only rough.", "The change that spin–orbit coupling makes to the gap is from HSE06 made self-consistent with it.", "In our tests on 16 gaps under 4 eV, HSE06 with the coupling was 0.2 eV narrower than measured on average, and it can be 1 eV narrower in an ionic crystal.", "Coordinates of k are in the reciprocal axes of the conventional cell."], "values": {"band_gap_eV": 2.19, "gap_type": "indirect", "valence_top_at": "near k = (0.03, 0.2, 0.47)", "conduction_bottom_at": "near k = (0.17, 0, 0.2)", "least_direct_gap_eV": 2.42, "least_direct_gap_at": "near k = (0.17, 0, 0.2)", "band_gap_with_spin_orbit_eV": 2.1, "least_direct_gap_with_spin_orbit_eV": 2.33}, "structure": {"cell": {"a": 6.059, "b": 4.469, "c": 7.441, "beta": 114.06}, "sites": [["K", "2e", 0.2156, 0.25, 0.4118], ["Tl", "2e", 0.2165, 0.25, 0.9252], ["S", "2e", 0.6406, 0.25, 0.2654]], "relaxed_in": "r²SCAN+rVV10", "starting_structure": "a calculated one from the Alexandria database"}, "ground_state": {"method": "r²SCAN+rVV10", "program": "dft", "energy_above_hull_meV_per_atom": 0, "band_gap_eV": 1.84, "band_gap_with_spin_orbit_eV": 1.72, "magnetic_order": "none"}, "run_times": {"this_property": ["HSE06 single point with band energies, 2 runs (6 atoms): 6 s (48 k-points, bands at 6 k-points) and 9 s (24 k-points, bands at 4 k-points) on 16 vCPUs.", "HSE06+SOC single point with band energies (6 atoms, 24 k-points, bands at 4 k-points): 32 s on 16 vCPUs (AMD EPYC).", "Together these used 13 vCPU-minutes."]}}